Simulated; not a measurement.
{"formula": "Zr2Fe2Ga", "space_group": "P4/mbm", "property": "optical response and colour of a metal", "method": {"name": "r²SCAN", "program": "dft", "known_error": "In our tests on 21 metals, its reflectance near 633 nm missed the measured one by 4 percentage points in the median, but by 19 to 28 in copper, TiN and AuAl₂, and in an earlier test by 38 in VN."}, "notes": ["The spectrum is that of independent particles, without local fields or spin–orbit coupling. The free electrons' damping isn't calculated, but taken as 0.1 eV. The transitions between bands are smeared by 0.1 eV, and their lifetimes, which would smooth peaks and dips, are left out.", "A reflectance is a flat surface's at normal incidence, and the colour is that of its mirror reflection in daylight. They and ε are means over polarisations. The film is free-standing and has that mean ε, and the sunlight is AM1.5G. The sphere is far smaller than the wavelength, and a value for a range is a mean over photon energy.", "These are the figures of the magnetic order that is given, and can change much with that order. The plasma energy and colour can be far off if the moments are false.", "The lowest plasmon is taken as the first energy at which ε₁ rises through zero with an ε₂ under 2, or under 5 if that zero is sharp. The strongest peak of energy loss can lie far higher. Over 8 eV ε₁ often grazes zero, so the plasmon can be many eV wide, and another zero could have counted. Its energy hasn't been tested against measurement.", "The remaining notes are on the crystal's structure and ground state.", "r²SCAN puts the magnetic metals Cr, Fe and Co too low in energy beside many of their compounds, so one that has been made can seem unstable, most of all where that element is among its competing phases.", "r²SCAN can give a metal moments that are too large, or that the real one lacks, and can choose the wrong order."], "values": {"unscreened_plasma_energy_of_free_electrons_eV": 3.62, "least_unscreened_plasma_energy_over_polarisations_eV": 3.19, "polarisation_of_plasmon_and_onset": "along c", "lowest_plasmon_eV": 16.17, "interband_onset_eV": null, "reflectance_percent": {"450 nm": 53, "550 nm": 55, "633 nm": 55, "650 nm": 55}, "permittivity_at_633_nm": {"ε1": 1.7, "ε2": 23}, "interband_ε2": {"0.5 eV": 72, "0.75 eV": 54, "1 eV": 41, "1.25 eV": 32, "1.5 eV": 27, "2 eV": 23, "3 eV": 17, "5 eV": 11}, "colour_CIELAB": {"L*": 79, "a*": -1, "b*": 1, "C*": 2}, "sunlight_absorbed_by_an_opaque_piece_percent": 41, "daylight_through_a_10_nm_film_percent": 19, "width_of_hyperbolic_range_eV": 0.0, "absorption_of_a_small_sphere_in_water_um2_per_um3": {"400 to 700 nm": 13, "700 to 1350 nm": 4.8}, "mean_interband_ε2_from_800_to_2500_nm": 44}, "structure": {"cell": {"a": 6.93, "c": 3.512}, "sites": [["Zr", "4g", 0.1816, 0.6816, 0], ["Fe", "4h", 0.3858, 0.8858, 0.5], ["Ga", "2b", 0, 0, 0.5]], "relaxed_in": "r²SCAN", "starting_structure": "a guess, made by putting other elements into a known structure and scaling its cell"}, "ground_state": {"method": "r²SCAN", "program": "dft", "energy_above_hull_meV_per_atom": 227, "magnetic_order": "ferromagnetic"}, "notes_on_the_results": {"notes": ["The free electrons' plasma energy is 3.62 eV (3.2 across c and 4.3 along c). The plasmon is given for light polarised along c, where the crystal conducts best. That polarisation's ε₁ first rises through zero at 1.65 eV, but with an ε₂ of 25 that is too damped to count as a plasmon. The lowest zero that is sharp, or has little loss, is the plasmon at 16.17 eV.", "For light polarised along c, the ε₂ of the transitions between bands is already over 1 at 0.3 eV, the lowest energy that is looked at, so no onset is given. A clear window, in which it stays under 1 just above the plasmon, is looked for only where the plasmon lies under 5 eV.", "The absorption of a small sphere of it in water has no strong, clear peak between 0.5 and 5 eV, but rises to 49 μm² per μm³ by 5 eV. The sphere's plasmon needs ε₁ near −3.5 and a small ε₂.", "From 2.26 eV to 2.43 eV, ε₁ is negative for one polarisation and positive for another. But to count as hyperbolic it has to be larger in size than ε₂ in both, and no such range is 0.05 eV wide. Within that stretch it comes nearest at 2.35 eV, where ε is 0.85 + 21i across c and −1.0 + 25i along c."]}, "run_times": {"this_property": ["r²SCAN single point with independent-particle optics (10 atoms, 512 k-points, 167 bands, k·p interpolation between the k-points, spin-polarised): 4.5 min on 4 vCPUs (AMD EPYC)."]}}